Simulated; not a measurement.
{"formula": "Ti2V2Ni", "space_group": "I4/mmm", "property": "magnetic moments under pressure", "method": {"name": "r²SCAN, from cells of slightly less and more volume with the shape and atoms relaxed, at 0 K", "program": "dft", "known_error": "In our tests of r²SCAN on three strongly magnetic metals, the net moment's fall with pressure was within 12% of the measured one in two of them, but three times too small in YFe₂, and in 29 crystals whose d ln m/d ln V was 1 or more, another meta-GGA found no magnetic order in half, and typically differed by a factor of two in the rest."}, "caution": "Some of these results are doubtful; see the notes after them.", "values": {"log_moment_slope_with_log_volume": 16.1, "hydrostatic_bulk_modulus_GPa": 113}, "structure": {"cell": {"a": 3.049, "c": 15.095}, "sites": [["Ti", "4e", 0, 0, 0.4016], ["V", "4e", 0, 0, 0.2044], ["Ni", "2a", 0, 0, 0]], "relaxed_in": "r²SCAN", "starting_structure": "a calculated one from the Alexandria database"}, "ground_state": {"method": "r²SCAN", "program": "dft", "energy_above_hull_meV_per_atom": null, "magnetic_order": "antiferromagnetic", "kind_of_order_is_decided_in_this_method": false}, "notes_on_the_results": {"notes": ["With 0.5% less and more volume (steps of 0.005 in ln V), and the shape and atoms relaxed, in the same magnetic order, the pressure changes by +0.570 and −0.562 GPa, which is a bulk modulus of 113 GPa. Each 1% of volume changes a by 0.41% and c by 0.18%.", "The integral of the spin density's size, which is 0.45 μB per atom, changes by −8.46% when squeezed and by +7.64% when stretched, so d ln m/d ln V is 16.09.", "The usual steps of 2%, with a looser tolerance on the forces, were set aside, since their pressures changed unevenly and a cell's spin density had fallen by over half, or doubled. That may be the crystal's own response, in which case these results hold only for small changes of volume, or it may be numerical, as where a run ends in a higher electronic state.", "Its elastic constants didn't settle whether the structure is mechanically stable, and these results are for it with its symmetry kept.", "The three cells that give the values were all relaxed in the DFT code. The run times, inputs and messages also cover those of the larger steps.", "The remaining notes are on the crystal's structure and ground state.", "The magnetic order is undecided, since the lowest states are too close to rank with confidence. DFT often gives a metal weak moments that the real one lacks, so this one's may not be real.", "In its magnetic order, a distortion strains the crystal by up to 1.0%, which is averaged out in the structure that is given."]}, "run_times": {"this_property": ["r²SCAN relaxation in a fixed cell, 10 runs (10 atoms, 672 k-points, spin-polarised): from 48 s (3 steps) to 5.5 min (11 steps) on 16 vCPUs (AMD EPYC), summing to 21 min.", "r²SCAN relaxation in a fixed cell, 5 runs (10 atoms, 672 k-points, spin-polarised): from 3.4 min (4 steps) to 8.8 min (3 steps) on 4 vCPUs (Intel Xeon), summing to 24 min.", "Together these used 7.3 vCPU-hours."]}}